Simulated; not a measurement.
{"formula": "Na3InS3", "space_group": "C2/c", "property": "electric field gradients and quadrupole couplings", "method": {"name": "r²SCAN+rVV10", "program": "our DFT code", "known_error": "In our tests on 74 crystals, 83 quadrupole couplings of various elements lay typically 10% from the measured ones, and within 25% four times in five, though small ones can be far off."}, "notes": ["The gradients are for atoms at rest. Vzz is the tensor's principal value of largest size. A coupling is the size of eQVzz/h, for the isotope's tabulated quadrupole moment Q (Stone, IAEA, INDC(NDS)-0833, 2021). A site's number counts its element's sites in the structure's order.", "Spin–orbit coupling is left out, which can move the gradients at and beside In. In our tests it moved some heavy elements' by next to nothing, and Bi's in Bi₂Se₃ by over half.", "The remaining notes are on the crystal's structure and ground state.", "The gap in r²SCAN+rVV10 is typically 20 to 30% too narrow, by our tests."], "caution": "The crystal's structure or ground state is in some doubt; see the notes after the results.", "values": {"sites": {"Na1": {"Vzz_1e21_V_per_m2": -1.43, "asymmetry": 0.04, "isotope": "23Na", "quadrupole_coupling_size_MHz": 3.59, "highest_NQR_line_MHz": 1.79}, "Na2": {"Vzz_1e21_V_per_m2": 1.2, "asymmetry": 0.0, "isotope": "23Na", "quadrupole_coupling_size_MHz": 3.02, "highest_NQR_line_MHz": 1.51}, "Na3": {"Vzz_1e21_V_per_m2": -0.79, "asymmetry": 0.38, "isotope": "23Na", "quadrupole_coupling_size_MHz": 1.99, "highest_NQR_line_MHz": 1.02}, "Na4": {"Vzz_1e21_V_per_m2": 0.84, "asymmetry": 0.37, "isotope": "23Na", "quadrupole_coupling_size_MHz": 2.1, "highest_NQR_line_MHz": 1.08}, "In": {"Vzz_1e21_V_per_m2": 8.51, "asymmetry": 0.58, "Vzz_axis": "at 83° to its shortest bond (to S)", "isotope": "115In", "quadrupole_coupling_size_MHz": 159, "highest_NQR_line_MHz": 25.8}, "S1": {"Vzz_1e21_V_per_m2": 10.0, "asymmetry": 0.02, "isotope": "33S", "quadrupole_coupling_size_MHz": 16.8, "highest_NQR_line_MHz": 8.42}, "S2": {"Vzz_1e21_V_per_m2": 10.0, "asymmetry": 0.08, "isotope": "33S", "quadrupole_coupling_size_MHz": 16.8, "highest_NQR_line_MHz": 8.4}, "S3": {"Vzz_1e21_V_per_m2": -8.87, "asymmetry": 0.24, "isotope": "33S", "quadrupole_coupling_size_MHz": 14.9, "highest_NQR_line_MHz": 7.51}}}, "structure": {"cell": {"a": 15.806, "b": 13.432, "c": 7.34, "beta": 117.96}, "sites": [["Na", "4e", 0, 0.0635, 0.25], ["Na", "4e", 0, 0.7764, 0.25], ["Na", "8f", 0.0931, 0.4186, 0.046], ["Na", "8f", 0.2028, 0.0665, 0.0911], ["In", "8f", 0.1727, 0.2443, 0.598], ["S", "8f", 0.1061, 0.3895, 0.6836], ["S", "8f", 0.1166, 0.0889, 0.6751], ["S", "8f", 0.1468, 0.2352, 0.2333]], "relaxed_in": "r²SCAN+rVV10", "starting_structure": "a measured one from the Crystallography Open Database"}, "ground_state": {"method": "r²SCAN+rVV10", "program": "our DFT code", "energy_above_hull_meV_per_atom": 17, "magnetic_order": "none"}, "notes_on_the_results": {"notes": ["By Löwdin's projections, In's p orbital along the axis of Vzz holds 0.52 electrons, and the two across it 0.55 each on average. These counts move charge from anions to cations, so they compare only between sites with like neighbours, and to about 0.03 electron. In our tests an imbalance of under 0.2 electron followed the gradient poorly.", "The remaining notes are on the crystal's structure and ground state.", "Only estimates put some other structures of this formula higher, so one may still be lower. They rest partly on a stored DFT result in ABINIT's r²SCAN, shifted by a fit to the scale of our DFT code's r²SCAN+rVV10, and partly on a structure that a learned potential relaxed, and DFT didn't."]}, "run_times": {"this_property": ["Our DFT code, r²SCAN+rVV10 single point with electric field gradients (28 atoms, 75 k-points): 16 s on 16 vCPUs (AMD EPYC).", "Our DFT code, r²SCAN+rVV10 single point (28 atoms, 75 k-points): 30 s on 16 vCPUs (AMD EPYC).", "Together these used 12 vCPU-minutes."]}}